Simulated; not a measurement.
{"formula": "Ba2La2NiTe2O12", "space_group": "R-3", "property": "refractive index and optical absorption", "method": {"name": "r²SCAN+U by independent particles, moved to HSE06's gap, without excitons, local fields, phonons or spin–orbit coupling", "program": "dft", "known_error": "We have no test on magnets, and in our tests on 54 other crystals with direct gaps over 1.2 eV, it missed the refractive index measured below the gap by 3% on average."}, "notes": ["In a magnet one shift for all transitions is crude, and those within an ion's own shell, which colour many such crystals, are missing. If p, d or f levels of Te form a band edge, spin–orbit coupling mixes them, which can brighten a weak or forbidden transition, though not one that parity forbids, and can shrink the spread between polarisations. r²SCAN+U misplaces the f levels of La, so the transitions from or to them are unreliable.", "The onsets share the error of HSE06's gap. In our tests on 44 magnetic insulators of 3d metals, HSE06 missed the measured gap, mostly an edge of absorption, by 0.7 eV on average, and was usually too wide.", "The remaining notes are on the crystal's structure and ground state.", "In our tests on oxides of divalent Mn or Ni, the gap in r²SCAN with a U was mostly too narrow, by up to 1.8 eV.", "r²SCAN+U can choose the wrong magnetic order, or give one to a crystal that really has none."], "caution": "Some of these results are doubtful; see the notes after them.", "structure": {"cell": {"a": 5.701, "c": 27.694}, "sites": [["Ba", "6c", 0, 0, 0.1361], ["La", "6c", 0, 0, 0.2896], ["Ni", "3a", 0, 0, 0], ["Te", "6c", 0, 0, 0.4147], ["O", "18f", -0.0033, 0.4608, 0.8846], ["O", "18f", 0.0271, 0.5727, 0.296]], "relaxed_in": "r²SCAN+U (U = 2.4 eV on Ni)", "starting_structure": "a calculated one from the Open Quantum Materials Database"}, "values": {"refractive_index_at_long_wavelengths": 1.99, "electronic_permittivity": 3.97, "refractive_index_at_589_nm": 2.03, "refractive_index_at_589_nm_by_polarisation": {"across c": 2.05, "along c": 2.0}, "birefringence_at_long_wavelengths": 0.044, "birefringence_at_589_nm": 0.048, "abbe_number": 39, "onset_of_direct_absorption_at_1_per_μm_eV": 4.85, "onset_above_band_gap_eV": 0.21, "onset_of_direct_absorption_at_10_per_μm_eV": 5.31, "direct_absorption_at_589_nm_per_μm": 0, "efficiency_of_an_ideal_solar_cell_0.5_μm_thick_by_direct_absorption_percent": 0.0}, "ground_state": {"method": "r²SCAN+U", "program": "dft", "energy_above_hull_meV_per_atom": 0, "magnetic_order": "antiferromagnetic"}, "notes_on_the_results": {"notes": ["Every transition is moved up by 0.97 eV, which makes the least direct gap 4.64 eV, as in HSE06. That is also its band gap.", "The transition across r²SCAN+U's least direct gap is forbidden or nearly so: its Kane energy 2|p|²/m is under 0.01 eV. The first transition at that point whose mean Kane energy is 1 eV or more lies 0.69 eV higher.", "Some polarisation reaches 1 per μm at 4.80 eV, and at 4.90 eV all of them do, a spread of 0.10 eV. By axis, it is first reached at 4.84 eV across c and 4.89 eV along c.", "Up to 12 eV, the mean ε₂, smoothed, has peaks of 2.9 at 6.8 eV and 6.1 at 9.8 eV.", "The order of its spins splits polarisations that the given structure makes alike, so the spread of the onsets is unsure, and the birefringence may owe something to that order."]}, "run_times": {"this_property": ["HSE06 single point with band energies (38 atoms, 12 k-points, bands at 5 k-points, spin-polarised): 15 min on 16 vCPUs (AMD EPYC).", "r²SCAN+U single point with independent-particle optics, 2 runs (38 atoms, 100 k-points, spin-polarised): 2.7 min (1 k-point for the optics, 143 empty bands) and 85 min (190 empty bands) on 16 vCPUs (AMD EPYC).", "Together these used 27 vCPU-hours."]}}